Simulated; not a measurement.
{"formula": "CsTa2(P3O10)(PO4)2", "space_group": "P-1", "property": "band gap", "method": {"name": "HSE06, without phonons or spin–orbit coupling, but for the values that name the coupling", "program": "dft"}, "notes": ["The change that spin–orbit coupling makes to the gap is from HSE06 made self-consistent with it.", "Coordinates of k are in the reciprocal axes of the conventional cell."], "values": {"band_gap_eV": 4.63, "gap_type": "indirect, but nearly direct", "valence_top_at": "zone-boundary point k = (0, 0, 0.5)", "conduction_bottom_at": "zone-boundary point k = (0, 0.5, 0)", "least_direct_gap_eV": 4.64, "least_direct_gap_at": "zone-boundary point k = (0, 0, 0.5)", "band_gap_with_spin_orbit_eV": 4.56, "gap_type_with_spin_orbit": "direct, or nearly so", "least_direct_gap_with_spin_orbit_eV": 4.56}, "structure": {"cell": {"a": 5.16, "b": 10.989, "c": 14.453, "alpha": 82.8, "beta": 86.79, "gamma": 84.69}, "sites": [["Cs", "2i", 0.203, 0.3989, 0.1214], ["Ta", "2i", 0.2014, 0.2107, 0.4907], ["Ta", "2i", 0.2491, 0.9425, 0.1469], ["P", "2i", 0.1013, 0.4135, 0.6536], ["P", "2i", 0.2034, 0.2685, 0.8319], ["P", "2i", 0.2797, 0.8721, 0.922], ["P", "2i", 0.292, 0.9462, 0.3885], ["P", "2i", 0.3068, 0.6473, 0.6386], ["O", "2i", 0.0418, 0.7991, 0.1781], ["O", "2i", 0.0499, 0.8971, 0.441], ["O", "2i", 0.0667, 0.9464, 0.8596], ["O", "2i", 0.063, 0.7236, 0.5955], ["O", "2i", 0.0908, 0.3352, 0.5724], ["O", "2i", 0.1459, 0.5339, 0.3084], ["O", "2i", 0.1786, 0.3603, 0.8977], ["O", "2i", 0.2447, 0.9308, 0.016], ["O", "2i", 0.2645, 0.7385, 0.9343], ["O", "2i", 0.2614, 0.954, 0.2845], ["O", "2i", 0.2758, 0.3284, 0.7263], ["O", "2i", 0.2923, 0.5128, 0.6082], ["O", "2i", 0.3185, 0.0751, 0.4155], ["O", "2i", 0.3228, 0.6499, 0.7387], ["O", "2i", 0.4307, 0.1676, 0.8461], ["O", "2i", 0.4595, 0.3084, 0.4248], ["O", "2i", 0.4568, 0.0858, 0.1229], ["O", "2i", 0.4656, 0.138, 0.583]], "relaxed_in": "r²SCAN", "starting_structure": "a calculated one from the Materials Project"}, "ground_state": {"method": "r²SCAN", "program": "dft", "energy_above_hull_meV_per_atom": 0, "band_gap_eV": 3.51, "band_gap_with_spin_orbit_eV": 3.43, "magnetic_order": "none"}, "notes_on_the_results": {"on_the_method": {"known_error": "In our tests on 35 oxides of early transition metals to which it gave over 4 eV, HSE06's gap was always wider than the measured one, mostly an edge of absorption, by 1.0 eV on average."}}, "run_times": {"this_property": ["HSE06 single point with band energies, 2 runs (52 atoms): 61 s (6 k-points, bands at 3 k-points) and 72 s (8 k-points, bands at 5 k-points) on 32 vCPUs (Intel Xeon).", "HSE06+SOC single point with band energies (52 atoms, 6 k-points, bands at 3 k-points): 9.3 min on 32 vCPUs (Intel Xeon).", "Together these used 6.1 vCPU-hours."]}}